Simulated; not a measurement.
{"formula": "VNi12Zn3", "space_group": "P4/mmm", "property": "magnetic ground state among collinear orders", "method": {"name": "r²SCAN", "program": "dft", "known_error": "On metals of V to Ni other than oxides and halides in our tests, it told rightly whether a magnet has a net moment or is an antiferromagnet in 82 of 96, made strong magnets' net moments 14% too large on average, and gave moments to 13 of 22 that have no magnetic order. Its competing phases and elements may have used any of our builds. Put on one zero, their energies agreed within 0.13 meV per atom in nine of ten, but about one magnetic run in fifty ended in another state."}, "notes": ["The moments are spins alone, and a site's is that within a sphere whose radius is about 0.4 of its atom's shortest bond.", "A label such as Ni1 counts that element's sites, in the structure's order.", "Moments that are too large can reverse the polarisation's sign, as they do in iron.", "In our tests r²SCAN made most magnetic metals' net moments too large, a few by over half. A weak moment can be several times too large, and even a large one may not be real."], "caution": "Some of these results are doubtful; see the notes after them.", "values": {"magnetic_order": "ferrimagnetic", "kind_of_order_is_decided_in_this_method": true, "net_moment_μB_per_formula_unit": 3.77, "magnetisation_T": 0.25, "site_moments_μB": {"V": -0.27, "Ni1": 0.08, "Ni2": 0.49, "Ni3": 0.51, "Ni4": 0.22, "Ni5": 0.53}, "spin_polarisation_at_fermi_level_percent": -67, "list_of_orders": [{"order": "the ground state's order (spins opposed in all of the Ni4–V pairs at 2.46 Å, none of the Ni5–Ni5 pairs at 2.49 Å, none of the Ni2–Ni5 pairs at 2.50 Å, none of the Ni4–Ni4 pairs at 3.43 Å, none of the Ni2–Ni3 pairs at 3.54 Å and none of the Ni5–Ni5 pairs at 3.55 Å)", "energy_meV_per_magnetic_atom": 0}, {"order": "spins opposed in none of the Ni5–Ni5 pairs at 2.49 Å, half of the Ni2–Ni5 pairs at 2.50 Å, all of the Ni4–Ni4 pairs at 3.43 Å, half of the Ni2–Ni3 pairs at 3.54 Å and all of the Ni5–Ni5 pairs at 3.55 Å (no moment on V)", "energy_meV_per_magnetic_atom": 16.2}, {"order": "spins opposed in none of the Ni5–Ni5 pairs at 2.49 Å, all of the Ni4–Ni4 pairs at 3.43 Å and all of the Ni5–Ni5 pairs at 3.55 Å (no moment on V and 0.2 to 0.6 μB on only 10/11 of the Ni)", "energy_meV_per_magnetic_atom": 17.2}]}, "structure": {"cell": {"a": 3.528, "c": 14.087}, "sites": [["V", "1a", 0, 0, 0], ["Ni", "1c", 0.5, 0.5, 0], ["Ni", "1d", 0.5, 0.5, 0.5], ["Ni", "2h", 0.5, 0.5, 0.2485], ["Ni", "4i", 0, 0.5, 0.1217], ["Ni", "4i", 0, 0.5, 0.3741], ["Zn", "1b", 0, 0, 0.5], ["Zn", "2g", 0, 0, 0.2495]], "relaxed_in": "r²SCAN", "starting_structure": "a calculated one from the Alexandria database"}, "ground_state": {"method": "r²SCAN", "program": "dft", "energy_above_hull_meV_per_atom": 11}, "notes_on_the_results": {"notes": ["By their coarse meshes of k-points, the list's energies can be several meV off.", "The polarisation is averaged over about 0.1 eV, and is negative since it favours the minority spin.", "Spins are parallel out to 3.55 Å, and opposed in all of the Ni3–V pairs at 4.30 Å and in none of the Ni3–Ni5 pairs at 4.32 Å. That leaves out the Ni atoms with smaller moments.", "This is the lowest state found from 57 collinear starts. The list's distances and energies, per magnetic atom, are from rougher runs with fewer k-points, on the structure relaxed from parallel spins. Some spins of a parallel start turned over by themselves, so there is no relaxed parallel state to compare with. The list leaves out further states, from +36 up. The atoms that count as magnetic here are all of the V and 7/12 of the Ni."]}}